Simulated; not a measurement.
{"formula": "LiMnPO4", "space_group": "Pnma", "property": "the electronic and static permittivities, Born charges and optical vibrations at Γ", "method": {"name": "the dielectric response, starting from the crystal as relaxed in PBE0", "program": "our DFT code", "run_in": "PBE0", "as_run": ["Our DFT code calculated the response to a field and the vibrations at Γ by perturbation theory in PBE0, for the relaxed crystal, in its magnetic order. The force constants come from a coarser k-mesh than usual, on which soft polar vibrations come out too soft."], "by_quantity": ["birefringence: PBE0, of the electrons alone, at long wavelengths; in size", "refractive index: PBE0, of the electrons alone, at long wavelengths"], "in_general": "Perturbation theory gives the electronic permittivity and, except in most magnets, the Born charges. Where it can't take the ground state's functional, another stands in. Harmonic vibrations give the ions' part. Against measurements, r²SCAN's electronic permittivity was typically 5% off (HSE06's 2%), at worst 31% high or 66% low, and the top frequency 3%. Across 120 crystals, r²SCAN's static permittivity was typically 4% off below 20, and 21% above. Our DFT code gives the electrons' response and force constants. A repeat uses VASP. Our own scripts take slopes where runs give only forces or Berry phases, impose symmetry and sum rules, find the modes, and apply Gonze and Lee's formulas."}, "notes": ["Our DFT code calculated the response to a field and the vibrations at Γ by perturbation theory in PBE0, for the relaxed crystal, in its magnetic order. The force constants come from a coarser k-mesh than usual, on which soft polar vibrations come out too soft."], "caution": "Some of these results are doubtful; see the notes after them.", "structure": {"cell": {"a": 10.458, "b": 6.099, "c": 4.733}, "sites": [["Li", "4a", 0, 0, 0], ["Mn", "4c", 0.2188, 0.25, 0.473], ["P", "4c", 0.4081, 0.25, 0.9097], ["O", "4c", 0.0445, 0.25, 0.7121], ["O", "4c", 0.4041, 0.25, 0.231], ["O", "8d", 0.1611, 0.5491, 0.2779]], "relaxed_in": "PBE0", "starting_structure": "a measured one from the Crystallography Open Database"}, "values": {"electronic_permittivity": 2.78, "static_permittivity": null, "refractive_index": 1.668, "birefringence": 0.014, "lowest_optical_vibration_at_Γ_in_cm⁻¹": 83, "highest_vibration_at_Γ_without_the_longitudinal_shift_in_cm⁻¹": 1151, "highest_vibration_at_Γ_with_the_longitudinal_shift_in_cm⁻¹": 1185}, "notes_on_the_results": {"notes": ["Electronic permittivity ε∞, with the ions held: 2.80 along a, 2.78 along b and 2.76 along c, with a mean of 2.78. Well below the gap and above the vibrations, the mean gives a refractive index of 1.668, and the birefringence is 0.014.", "Born charges in e, as means over directions: Li +1.12 (principal values +0.83, +1.17 and +1.35), Mn +2.42 (principal values +2.14, +2.51 and +2.61), P +3.35, O1 −1.70 (principal values −2.45, −1.39 and −1.27), O2 −1.67 (principal values −2.45, −1.36 and −1.20), O3 −1.76 (principal values −2.43, −1.67 and −1.19).", "The static permittivity is too unsure to count as a result. It rests on a soft polar vibration, at about 100 cm⁻¹, which may need a finer k-mesh than this calculation has. As calculated, the static permittivity would be 10.0 along a, 12.7 along b and 8.76 along c, with a mean of 10.5. The polar vibrations' mean frequency, weighted by what each adds and taken over inverse squares, is only roughly 157 cm⁻¹.", "Optical vibrations at Γ, without the longitudinal shift, run from 83 to 1151 cm⁻¹, and number 81. The lowest one's kinetic energy is 43% O, 23% P, 18% Mn and 17% Li, and the highest one's 56% O and 43% P. With the field that a long polar wave brings, the highest frequency in any direction is 1185 cm⁻¹."], "on_the_method": {"caveats": ["The static permittivity is too unsure to count as a result. It rests on a soft polar vibration, at about 100 cm⁻¹, which may need a finer k-mesh than this calculation has."]}}, "run_times": {"this_calculation": ["Our DFT code, PBE0 DFPT Γ-point phonons with their ground state (28 atoms, 18 k-points, spin-polarised): 1.8 h on 32 vCPUs (Intel Xeon).", "Our DFT code, PBE0 single point (28 atoms, 8 k-points, spin-polarised): 41 s on 16 vCPUs (Intel Xeon).", "Our DFT code, PBE0 DFPT permittivity and Born charges with their ground state (28 atoms, 8 k-points, spin-polarised): 7.5 min on 16 vCPUs (Intel Xeon).", "Together these used 60 vCPU-hours."]}}